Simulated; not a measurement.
{"formula": "OsO4", "space_group": "C2/c", "property": "relaxed structure and ground state", "method": {"name": "rev-vdW-DF2", "program": "VASP 6.6.1", "in_general": "The crystal is relaxed with density functional theory in VASP, a plane-wave PAW code, using rev-vdW-DF2, a nonlocal van der Waals functional, with spin. DFT starts from a learned potential's guess (PET-MAD or PET-OMat) where that lies near the starting structure, and from the starting structure too where the guess goes far. A few collinear magnetic orders are tried wherever a moment survives, and the relaxation keeps the starting symmetry unless such an order lowers it. All this is at 0 K, for perfectly ordered crystals, without zero-point energy, spin–orbit coupling or a Hubbard U. VASP gives the energies, forces and stresses, and our own optimiser moves the atoms and the cell, with the stress corrected for the finite cutoff.", "caveats": ["An early structure has it in C2. This is the later one, in C2/c."]}, "structure": {"cell": {"a": 9.408, "b": 4.485, "c": 8.581, "beta": 116.53}, "sites": [["Os", "4e", 0, 0.2442, 0.25], ["O", "8f", 0.1165, 0.0228, 0.4232], ["O", "8f", 0.1182, 0.4655, 0.1934]], "relaxed_in": "rev-vdW-DF2", "starting_structure": "a calculated one from the Materials Project", "before_relaxation": {"space_group": "C2/c", "cell": {"a": 9.322, "b": 4.436, "c": 8.466, "beta": 116.43}, "sites": [["Os", "4e", 0, 0.2467, 0.25], ["O", "8f", 0.1172, 0.0232, 0.4252], ["O", "8f", 0.1192, 0.47, 0.1927]]}}, "values": {"volume_Å3_per_atom": 16.2, "density_g_per_cm3": 5.21, "formation_energy_eV_per_atom": -1.048, "band_gap_eV": 3.28, "least_direct_gap_eV": 3.34, "magnetic_order": "none"}, "notes_on_the_results": {"notes": ["Relaxed OsO₄: space group C2/c, 10 atoms in the primitive cell, 16.20 Å³ per atom, 5.21 g/cm³", "Neighbours: Os has 4 O at 1.71 Å [OsO₄ tetrahedron]. O1 has 1 Os at 1.71 Å. O2 has 1 Os at 1.71 Å.", "The strongest bonds, judged by their lengths, form separate OsO₄ groups, and the shortest contact between those is O–O at 3.03 Å.", "Formation energy: −1.048 eV per atom, from hcp Os (space group P6_3/mmc) and O₂ molecules.", "Magnetism: no moments survive from a start with parallel spins.", "Band gap (rev-vdW-DF2): 3.28 eV, indirect, from the zone-boundary point k = (0.5, 0.5, −0.5) to the zone-boundary point k = (1, 0, 0). The least direct gap is 3.34 eV, at the zone-boundary point k = (1, 0, 0). Here k is in the reciprocal axes of the conventional cell."]}, "run_times": {"this_calculation": ["VASP, rev-vdW-DF2 single point (10 atoms, 30 k-points, spin-polarised, light settings): 47 s on 16 vCPUs (AMD EPYC).", "The learned potential PET-OMat, finite-difference Hessian to precondition DFT's relaxation, 2 runs (10 atoms): 8 s each on 4 vCPUs (AMD EPYC).", "VASP, rev-vdW-DF2 relaxation, 2 runs (10 atoms): 2.9 min (128 k-points, 3 steps) and 3.1 min (30 k-points, 6 steps) on 16 vCPUs (AMD EPYC).", "VASP, rev-vdW-DF2 single point with band energies (10 atoms, 64 k-points, bands at 217 k-points): 95 s on 16 vCPUs (AMD EPYC).", "Together these used 2.3 vCPU-hours."]}}